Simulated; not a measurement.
{"series": "IrO(acac)* (acac is acetylacetonate, C5H7O2), on the clean faces of conductors", "what_changes": "the face", "about": "These values are gathered from the members' own records, and the series may have further members that aren't given here. A pair of members is compared in the methods that have both. The methods disagree on it if two put it in opposite orders, each by more than any stated margin, and it's otherwise too close to tell if one is within that margin. Signs are counted likewise. A percentage is null where the mean size is within the margin. Agreement between methods doesn't show that they're right.", "quantities": [{"quantity": "the energy of Ir(solid) + 5 CH4(g) + 3 H2O(g) → IrO(acac)* + 9.5 H2(g), in eV", "methods_and_checks": ["Plane-wave PAW DFT. rev-vdW-DF2 made the structures and vibrations, from starts that learned potentials proposed, and r²SCAN+rVV10, optB88-vdW and RPBE are single points on those structures. optB88-vdW is close kin to rev-vdW-DF2, so their agreement shows little, and RPBE has no dispersion, so it binds large fragments too weakly. A star marks what is adsorbed. Each fragment is alone in its cell on a clean face, where a film that grows is crowded and rough. Energies are electronic, with no zero-point energy unless they say so. Against 9 binding energies of H, O and small molecules on Ru, Rh and Ir, derived from measurements, the mean absolute error was 0.33 eV (29% of the mean size) in rev-vdW-DF2, 0.49 (43%) in r²SCAN+rVV10, 0.33 (29%) in optB88-vdW and 0.29 (25%) in RPBE. In rev-vdW-DF2, all of them were too strong. RPBE's error is mostly that of NH₃ and two alkanes, which it binds too weakly or not at all. In rev-vdW-DF2, 7 differences between them of over 0.2 eV (0.61 on average) were 25% off, and 100% had the right sign. So rev-vdW-DF2 missed our pass mark (0.2 eV and 25%, with differences under 50% off and 85% right in sign). Trends between faces are barely tested. No measured case had a halogen, a precursor or a large ligand, or was on Mo or a compound. In all 26 whole reactions that were checked against tabulated enthalpies (of metal halides, carbonyls and RuO₄), all four methods put the way from the gaseous precursor to the film too far uphill, by a mean 1.6 to 1.9 eV a molecule (47% to 57% of the mean size). Their spread doesn't show this error, and how it's shared among the steps is unknown."], "members": [{"member": "Ir(100)", "rev-vdW-DF2": 4.87, "r²SCAN+rVV10": 5.22, "optB88-vdW": 4.68, "RPBE": 7.71}, {"member": "Ir(111)", "rev-vdW-DF2": 6.03, "r²SCAN+rVV10": 6.5, "optB88-vdW": 5.68, "RPBE": 8.1}, {"member": "Ir(211)", "rev-vdW-DF2": 4.05, "r²SCAN+rVV10": 4.35, "optB88-vdW": 3.87, "RPBE": 6.65}], "agreement": {"margin": 0.05, "all methods but RPBE": {"on_each_member's_sign": {"agree": 3, "disagree": 0}, "on_each_pair's_order": {"agree": 3, "disagree": 0}}, "all methods": {"on_each_member's_sign": {"agree": 3, "disagree": 0}, "on_each_pair's_order": {"agree": 3, "disagree": 0}}, "r²SCAN+rVV10 against rev-vdW-DF2": {"on_each_member's_sign": {"agree": 3, "disagree": 0}, "on_each_pair's_order": {"agree": 3, "disagree": 0}, "mean_difference": 0.373, "mean_absolute_difference_as_percent_of_the_mean_size": 7.5, "mean_absolute_difference_in_changes_between_members_as_percent_of_their_mean_size": 8.6}, "optB88-vdW against rev-vdW-DF2": {"on_each_member's_sign": {"agree": 3, "disagree": 0}, "on_each_pair's_order": {"agree": 3, "disagree": 0}, "mean_difference": -0.24, "mean_absolute_difference_as_percent_of_the_mean_size": 4.8, "mean_absolute_difference_in_changes_between_members_as_percent_of_their_mean_size": 8.6}, "RPBE against rev-vdW-DF2": {"on_each_member's_sign": {"agree": 3, "disagree": 0}, "on_each_pair's_order": {"agree": 3, "disagree": 0}, "mean_difference": 2.5, "mean_absolute_difference_as_percent_of_the_mean_size": 50.2, "mean_absolute_difference_in_changes_between_members_as_percent_of_their_mean_size": 38.9}}}]}